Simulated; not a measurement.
{"formula": "Y2CrS4", "space_group": "Pca2_1", "property": "surface energy and band edges", "of": {"face": "(1 0 0)", "termination": "S, with 2 S at 0.24 Å beneath it as cut"}, "method": {"name": "r²SCAN on a slab, with HSE06 for the band edges that are marked so", "program": "dft", "known_error": "Magnets with a gap are untested, and on ten faces of other crystals ionisation energies were on average 0.8 eV too low in r²SCAN and 0.4 eV off in HSE06, and up to 1.7 and 1.1 too low."}, "notes": ["The slab was started in the crystal's magnetic order, and no other was tried at the face.", "The moments are sizes, for each element's outermost atoms, however deep those lie. Each is within a sphere whose radius is about 0.4 of its atom's shortest bond, so a change in that bond at the face changes the value by that alone.", "The slab's atoms weren't shaken in DFT, so any distortion that orders the orbitals at the face may have been missed. In our tests with a U on six faces whose ions have a choice of orbitals, shaking lowered two surface energies, by 12 and 23%.", "The slab is bare and stoichiometric. A learned potential (PET-OMat) chose its cut and starting positions, from which r²SCAN relaxed it, with its middle held. A reconstruction may have been missed.", "The remaining notes are on the crystal's structure and ground state.", "r²SCAN can choose the wrong magnetic order, or give one to a crystal that really has none.", "r²SCAN puts the magnetic metals Cr, Fe and Co too low in energy beside many of their compounds, so this crystal's energy above the hull may be too high."], "caution": "The crystal's structure or ground state is in some doubt; see the notes after the results.", "structure": {"cell": {"a": 12.625, "b": 7.542, "c": 12.552}, "sites": [["Y", "4a", 0.1083, 0.112, 0], ["Y", "4a", 0.1277, 0.6136, 0.3606], ["Y", "4a", 0.1359, 0.3628, 0.6917], ["Y", "4a", 0.135, 0.863, 0.6953], ["Cr", "4a", 0.1113, 0.6124, 0.9922], ["Cr", "4a", 0.127, 0.1148, 0.3643], ["S", "4a", 0.0083, 0.1145, 0.8078], ["S", "4a", 0.0265, 0.6129, 0.5548], ["S", "4a", 0.0288, 0.6155, 0.8173], ["S", "4a", 0.0524, 0.1149, 0.5466], ["S", "4a", 0.2086, 0.1115, 0.189], ["S", "4a", 0.2108, 0.6137, 0.1623], ["S", "4a", 0.2251, 0.8505, 0.9157], ["S", "4a", 0.2408, 0.3476, 0.9084]], "relaxed_in": "r²SCAN", "starting_structure": "a calculated one from the Materials Project", "slab": {"atoms": 112, "thickness_A": 25.3, "surface_cell": {"a": 7.54, "b": 12.55, "gamma": 90.0}}}, "values": {"surface_energy_J_per_m2": 0.99, "ionisation_energy_eV": 4.71, "electron_affinity_eV": 4.34, "ionisation_energy_hse06_eV": 5.45, "electron_affinity_hse06_eV": 4.13, "gap_at_face_eV": 0.37, "tensile_surface_stress_averaged_over_directions_N_per_m": 0.5, "outer_atoms_move_out_from_slab_middle_A": {"S": -0.17}, "moment_within_spheres_of_topmost_atoms_μB": {"Cr": 3.26}, "their_moment_within_spheres_in_the_crystal_μB": {"Cr": 3.42}}, "ground_state": {"method": "r²SCAN", "program": "dft", "energy_above_hull_meV_per_atom": 28, "magnetic_order": "antiferromagnetic"}, "notes_on_the_results": {"notes": ["The cut breaks 8.5 Y–S (2.68 to 2.77 Å) and 6.3 Cr–S (2.53 to 2.89 Å) bonds per nm², besides 2.1 Cr–S (2.99 Å) contacts, for the two new faces together.", "The remaining notes are on the crystal's structure and ground state.", "Without a U, the gap in r²SCAN of a compound with moments on an open d shell can be several times too narrow."]}, "run_times": {"this_property": ["The learned potential PET-OMat, first guess at the structure, which DFT may not use (56 atoms): 10 s on 4 vCPUs (AMD EPYC).", "The learned potential PET-OMat, screening and relaxations of candidate slabs, 7 runs: from 9 s (at most 96 atoms) to 11 min (at most 200 atoms, 11 faces) on 16 vCPUs (AMD EPYC), summing to 20 min.", "r²SCAN relaxation in a fixed cell, 5 runs (spin-polarised, cell with vacuum): from 1.9 min (56 atoms, 6 k-points, 7 steps) to 7.0 min (168 atoms, 4 k-points, 6 steps) on 16 vCPUs (AMD EPYC), summing to 23 min.", "r²SCAN relaxation in a fixed cell, 2 runs (15 k-points, spin-polarised, cell with vacuum): 6.8 min (112 atoms, 5 steps) and 22 min (168 atoms, 8 steps) on 32 vCPUs (AMD EPYC).", "r²SCAN single point, 16 runs (spin-polarised): from 51 s (56 atoms, 6 k-points, cell with vacuum) to 9.5 min (168 atoms, 8 k-points, cell with vacuum) on 16 vCPUs (AMD EPYC), summing to 68 min.", "r²SCAN single point, 5 runs (spin-polarised, cell with vacuum): from 9.0 min (112 atoms, 40 k-points) to 29 min (168 atoms, 32 k-points) on 32 vCPUs, summing to 79 min.", "r²SCAN single point with band energies, 4 runs (spin-polarised): from 43 s (56 atoms, 12 k-points, bands at 1 k-point) to 18 min (168 atoms, 9 k-points, bands at 12 k-points, cell with vacuum) on 16 vCPUs (AMD EPYC), summing to 26 min.", "HSE06 single point with band energies (56 atoms, 4 k-points, bands at 1 k-point, spin-polarised): 93 s on 32 vCPUs (AMD EPYC).", "HSE06 single point, 2 runs (112 atoms, spin-polarised, cell with vacuum): 18 min (4 k-points) and 32 min (6 k-points) on 32 vCPUs (Intel Xeon).", "HSE06 single point (56 atoms, 6 k-points, spin-polarised, cell with vacuum): 8.9 min on 16 vCPUs (AMD EPYC).", "Together these used 124 vCPU-hours.", "These runs were for 5 cuts of its faces together."]}}